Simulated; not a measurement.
{"formula": "TaMnGe", "space_group": "P-62m", "property": "pair of antisites", "of": {"defect": "Mn and Ta on each other's sites", "charge": 0}, "method": {"name": "r²SCAN supercell, relaxed in a fixed cell", "program": "dft", "known_error": "It wasn't checked against measurement; in our tests larger cells changed it by up to 0.52 eV, and may change it by more where the two atoms aren't neighbours or leave their sites."}, "notes": ["Two nearby atoms of unlike elements, from among Ge, Mn and Ta, were exchanged in a ferrimagnetic supercell of 54 atoms that repeats every 9.7 Å, and all atoms were relaxed in the fixed cell.", "An element's sites are numbered in the order in which the structure lists them.", "The values leave out spin–orbit coupling.", "The remaining notes are on the crystal's structure and ground state.", "A non-collinear magnetic order, of which none was calculated, may be lower.", "r²SCAN can give a metal moments that are too large, or that the real one lacks, and can choose the wrong order.", "r²SCAN's large moments on Mn made several metals' volumes over 5% too large in our tests."], "caution": "The crystal's structure or ground state is in some doubt; see the notes after the results.", "values": {"energy_to_exchange_two_nearby_atoms_eV": 1.1}, "structure": {"cell": {"a": 6.597, "c": 3.576}, "sites": [["Ta", "3f", 0.4116, 0, 0], ["Mn", "3g", 0.7469, 0, 0.5], ["Ge", "1a", 0, 0, 0], ["Ge", "2d", "1/3", "2/3", 0.5]], "relaxed_in": "r²SCAN", "starting_structure": "a calculated one from the Materials Project"}, "ground_state": {"method": "r²SCAN", "program": "dft", "energy_above_hull_meV_per_atom": 0, "magnetic_order": "ferrimagnetic", "kind_of_order_is_decided_in_this_method": false}, "notes_on_the_results": {"notes": ["The cheapest pair is Mn–Ta (2.97 Å), whose exchange takes 1.10 eV.", "The mean distance to the atoms that were nearest to each site goes from 2.48 to 2.58 Å with Ta on Mn's site (4 Ge) and from 2.82 to 2.81 Å with Mn on Ta's site (1 Ta, 5 Mn and 5 Ge, which end at 2.64 to 2.97 Å).", "The exchanged atoms' moments: Mn +3.7 μB, against +2.9 on its own site. Each is counted in a sphere whose size follows the atom's shortest bond, so part of a change can come from that. It changes the crystal's net moment by +1.16 μB.", "A learned potential (PET-OMat) gave DFT its first guesses, and found no other low minimum by pushing the atoms around this pair, leaving aside any in which it goes back. Also relaxed: Mn–Ta (2.85 Å), at the same energy; Mn–Ta (2.95 Å), 0.09 eV higher; Mn–Ta (2.84 Å), 0.12 eV higher; Mn–Ta (2.99 Å), 0.15 eV higher. Part of that comparison is only on the relaxation's coarser k-points. Further pairs were relaxed only with that potential, which puts Ge2–Mn (2.51 Å), Ge2–Mn (2.49 Å), Ge1–Mn (2.45 Å) and 6 more higher, though it can misrank them.", "The remaining notes are on the crystal's structure and ground state.", "The magnetic order is undecided, since most of the net moment is that of Mn spins, alone or in chains or layers, on which the other spins' couplings largely cancel, and no order was obtained that differs only in that these alternate.", "In its magnetic order, a distortion shifts atoms by up to 0.02 Å, which is averaged out in the structure that is given."]}, "run_times": {"this_property": ["The learned potential PET-OMat, relaxations of a supercell with an antisite pair (54 atoms, 14 defect positions): 26 s on 16 vCPUs (Intel Xeon).", "r²SCAN relaxation in a fixed cell, 9 runs (54 atoms, 24 k-points, spin-polarised): from 1.9 min (5 steps) to 4.5 min (4 steps) on 16 vCPUs, summing to 24 min.", "r²SCAN single point, 12 runs (54 atoms, spin-polarised): from 52 s (24 k-points) to 25 min (175 k-points) on 16 vCPUs, summing to 61 min.", "r²SCAN single point, 7 runs (spin-polarised): from 48 s (9 atoms, 144 k-points) to 6.1 min (54 atoms, 24 k-points) on 4 vCPUs, summing to 28 min.", "r²SCAN single point, 2 runs (spin-polarised): 5 s (9 atoms, 1,050 k-points) and 12 s (54 atoms, 175 k-points) on one H100 GPU.", "Together these used 25 vCPU-hours and 17 s of an H100.", "Its runs, timed or not, include those on the perfect crystal."]}}